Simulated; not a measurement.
{"material": "amorphous SiO₂/largely crystalline HfO₂ with an oxide layer of 75% Sr and 25% Mg", "family": "dipole layers between amorphous silica and largely crystalline hafnia", "design": {"dopant": "Mg", "codopant": "Sr", "share": 75}, "added_cations_1e14_per_cm2": {"Mg": 1.81, "Sr": 5.44}, "method": "Learned potentials made this structure. NEP89 quenched the two films, and PET-MAD relaxed them, and then, with every mass set to 25 u, melted the middle of the stack at 5000 K, held it at 3200 K for 4.5 ps, cooled it to 1400 K in 9 ps and then to 100 K, and relaxed it. r²SCAN at 500 eV (PAW, Γ point, dipole correction) then relaxed it for up to 12 steps, towards 0.12 eV/Å. Atoms tagged 0 stayed where the potentials put them, and those tagged 2 moved as one body. The undoped stacks' and crystalline oxides' values were calculated beforehand in the DFT code, with the same PAW files. A threshold shift is the vacuum step of a blank, which is the same stack with a layer of HfO₂, less this stack's.", "check_against_measurements": "This method missed its check: for six elements, differences between mean shifts were 0.32 V off, where 0.25 was allowed and predicting no change gives 0.44. That supports a large change's direction, and not its size. The other quantities are unchecked. Measured with Sr alone, in other stacks: the most negative of five caps of unknown dose (Kirsch et al., Applied Physics Letters, 2008), whose shifts were 0.25 to 0.6 V in size (Sivasubramani et al., VLSI Symposium 2007).", "limits": "There is no silicon channel, gate metal or fixed charge, and the layer was put at the interface by hand. The potentials have no explicit long-range electrostatics. PET-MAD's energies favour large dipoles more than r²SCAN's do, so it probably exaggerates differences between layers. The slab's free faces can set its gap. The melt's height is fixed by an assumed volume for each oxide, which the added thickness mostly repeats.", "note": "This is one small glass. Its step scatters from glass to glass by 0.6 to 1.2 V, depending on the layer, so only the mean of many is a prediction. A state's shares are as the DFT code divides it among the atoms, and another division would give other shares.", "zero_of_the_shifts": "The blank only adds HfO₂ to HfO₂, which should shift nothing, yet its vacuum step lies 0.26 ± 0.05 V from that of the stack with no layer, for an unknown cause. So the zero of these shifts is unsure by about that much, and those from the blank were mostly more negative than the measured ones.", "threshold_shift_of_all_cells_V": {"mean": -1.016, "standard_error": 0.078, "cells": 127, "mean_from_the_stack_with_no_layer": -0.744}, "r2SCAN": {"vacuum_step_hafnia_less_silica_eV": -1.056, "slab_gap_eV": 4.25, "highest_filled_state_shares": {"Si": 0.0, "O": 0.95, "Hf": 0.05, "Sr": 0.0, "Mg": 0.0}, "lowest_empty_state_shares": {"Si": 0.0, "O": 0.41, "Hf": 0.54, "Sr": 0.04, "Mg": 0.01}, "threshold_shift_V": -0.317, "largest_force_left_eV_per_angstrom": 0.06, "dopants": {"Mg": {"effective_coordination_number": 3.9, "oxygen_bond_angstrom": 1.975, "share_of_its_oxygens_on_Si": 0.5, "share_of_its_oxygens_on_Hf": 0.62}, "Sr": {"effective_coordination_number": 5.96, "oxygen_bond_angstrom": 2.602, "share_of_its_oxygens_on_Si": 0.58, "share_of_its_oxygens_on_Hf": 0.67}}, "Si_O_Si_bridges": 41, "oxygens_on_one_Si": 14, "O_O_bonds": 0}, "structure_from_the_learned_potentials": {"cell_angstrom": [10.5, 10.5, 29.0], "elements": "Si Si Si O Si O Si O O O O Si Si Si Si O O Si O Si Si O O Si O Si O O Si O O Si O Si O Si Si O Si Si Si O O O O O O O O Si O O O O Si O O O O O O O O O O O O O O O O O O Hf Hf O O O O O O O O O Hf O O O O O O O O Hf O O O Hf O Hf O O Hf O Hf Hf Hf O O O Hf O O Hf Hf O O Hf O O Hf Hf O O O Hf Hf O O Hf Hf O Hf O O O O Hf Hf O O Hf O O O Sr Mg Mg O O Sr O O Sr Sr O Sr Sr O O", "tags": "1011110001110111010111011010011010000100011100000101010010010000010101112111121121112221222121112212112211222222221122221121211112112121121212211111111111111111", "positions_angstrom": [[6.598, 10.149, 15.052], [4.583, 10.281, 6.29], [4.571, 6.288, 10.687], [9.135, 9.962, 12.161], [3.354, 4.323, 14.52], [8.464, 3.752, 10.184], [7.96, 3.932, 8.676], [3.571, 0.845, 5.532], [2.392, 4.998, 7.794], [2.123, 1.857, 12.525], [5.724, 6.991, 9.782], [8.697, 6.249, 12.178], [2.43, 1.911, 6.049], [2.464, 0.554, 11.527], [4.528, 3.233, 10.566], [3.196, 0.794, 10.122], [4.439, 0.126, 7.893], [1.938, 3.359, 11.936], [9.932, 1.533, 7.549], [9.321, 3.44, 11.499], [8.246, 0.645, 11.452], [3.414, 10.219, 12.5], [4.771, 2.489, 9.071], [0.132, 9.5, 11.752], [5.097, 4.747, 10.612], [3.667, 1.329, 8.695], [3.101, 6.478, 9.958], [2.744, 3.464, 5.621], [8.448, 7.494, 6.847], [0.854, 9.233, 13.176], [5.424, 0.722, 14.626], [3.612, 7.319, 6.578], [4.834, 4.924, 14.244], [7.721, 10.218, 6.109], [0.664, 5.128, 5.929], [2.115, 6.365, 8.626], [6.062, 6.389, 8.316], [8.708, 2.088, 12.166], [2.249, 4.91, 6.17], [8.604, 1.15, 8.402], [9.87, 1.815, 5.945], [2.889, 3.508, 10.659], [0.1, 8.391, 10.567], [8.785, 6.556, 10.543], [9.361, 3.34, 5.608], [0.924, 1.578, 5.48], [7.606, 2.42, 8.218], [9.434, 7.773, 8.125], [8.337, 8.736, 5.807], [9.922, 7.273, 9.605], [4.711, 6.505, 7.456], [5.055, 2.502, 11.889], [7.852, 10.403, 7.722], [6.749, 0.297, 11.646], [9.651, 4.77, 6.351], [9.295, 4.494, 7.924], [0.647, 6.27, 9.273], [6.132, 10.405, 5.764], [3.072, 6.178, 5.521], [8.861, 4.634, 12.463], [4.128, 8.732, 5.991], [7.008, 7.414, 7.541], [8.808, 6.131, 6.017], [6.715, 4.896, 8.306], [2.352, 7.602, 7.587], [3.502, 2.78, 15.064], [8.712, 0.802, 5.366], [0.985, 0.162, 11.039], [2.51, 1.845, 7.676], [8.867, 0.799, 9.945], [7.227, 6.437, 12.837], [0.423, 3.524, 11.402], [8.548, 1.64, 23.561], [2.836, 7.203, 16.403], [8.15, 10.312, 19.538], [6.612, 8.774, 14.2], [6.795, 2.685, 16.222], [8.518, 3.391, 21.607], [7.258, 5.03, 18.922], [9.315, 0.051, 17.98], [0.863, 8.626, 23.634], [4.423, 8.697, 20.022], [4.322, 5.114, 19.975], [1.114, 7.845, 15.817], [4.672, 5.128, 22.091], [8.551, 8.633, 23.57], [8.515, 10.38, 21.615], [2.148, 6.215, 18.239], [5.792, 3.382, 21.794], [3.302, 1.633, 23.573], [8.52, 6.891, 21.605], [4.278, 1.612, 19.923], [0.548, 6.885, 21.805], [4.904, 2.054, 16.354], [9.359, 3.028, 17.834], [8.662, 7.235, 17.547], [3.303, 8.624, 23.561], [7.262, 6.882, 23.187], [4.599, 3.584, 17.666], [9.928, 5.137, 22.092], [2.53, 5.271, 15.564], [0.387, 1.351, 16.318], [7.256, 3.386, 23.187], [3.268, 6.862, 21.613], [3.644, 6.936, 19.363], [0.406, 1.526, 18.355], [9.928, 8.632, 22.104], [3.262, 10.385, 21.616], [3.263, 3.373, 21.607], [3.301, 5.12, 23.567], [9.928, 1.634, 22.099], [0.861, 1.635, 23.629], [0.858, 5.134, 23.625], [7.259, 10.384, 23.195], [8.82, 1.961, 16.081], [1.723, 3.083, 18.578], [0.54, 3.384, 21.808], [2.013, 10.38, 23.204], [6.112, 8.63, 23.619], [0.541, 10.382, 21.821], [8.262, 3.298, 19.508], [5.623, 6.944, 13.986], [6.107, 5.133, 23.616], [1.595, 0.106, 19.065], [8.548, 5.141, 23.558], [8.472, 6.734, 19.524], [3.523, 10.312, 19.14], [3.939, 0.695, 17.353], [7.097, 8.552, 19.184], [2.011, 6.876, 23.198], [6.673, 7.858, 17.284], [9.592, 8.52, 19.999], [4.671, 1.634, 22.097], [4.442, 6.858, 12.189], [6.109, 1.639, 23.62], [7.217, 1.601, 19.364], [9.743, 1.692, 20.035], [4.679, 8.628, 22.094], [3.512, 3.354, 19.367], [5.787, 10.383, 21.81], [6.514, 6.412, 15.828], [2.012, 3.38, 23.196], [5.794, 6.878, 21.796], [3.013, 8.587, 17.942], [8.078, 0.336, 14.986], [6.971, 3.618, 13.691], [5.152, 0.657, 12.531], [5.985, 4.974, 17.367], [9.902, 6.96, 12.938], [9.676, 5.17, 19.911], [2.201, 0.438, 14.721], [6.374, 9.683, 16.612], [9.188, 3.369, 14.957], [9.351, 8.588, 14.522], [0.445, 8.646, 18.069], [2.368, 4.38, 13.15], [0.494, 4.728, 17.047], [2.016, 7.112, 13.009], [5.025, 6.769, 17.88], [3.924, 7.729, 14.834]]}, "structure_after_r2SCAN": {"cell_angstrom": [10.5, 10.5, 29.0], "elements": "Si Si Si O Si O Si O O O O Si Si Si Si O O Si O Si Si O O Si O Si O O Si O O Si O Si O Si Si O Si Si Si O O O O O O O O Si O O O O Si O O O O O O O O O O O O O O O O O O Hf Hf O O O O O O O O O Hf O O O O O O O O Hf O O O Hf O Hf O O Hf O Hf Hf Hf O O O Hf O O Hf Hf O O Hf O O Hf Hf O O O Hf Hf O O Hf Hf O Hf O O O O Hf Hf O O Hf O O O Sr Mg Mg O O Sr O O Sr Sr O Sr Sr O O", "tags": "1011110001110111010111011010011010000100011100000101010010010000010101112111121121112221222121112212112211222222221122221121211112112121121212211111111111111111", "positions_angstrom": [[6.434, 10.174, 15.094], [4.583, 10.281, 6.29], [4.542, 6.3, 10.647], [9.027, 9.919, 12.084], [3.187, 4.256, 14.361], [8.366, 3.744, 10.195], [7.96, 3.932, 8.676], [3.571, 0.845, 5.532], [2.392, 4.998, 7.794], [2.014, 1.822, 12.422], [5.714, 6.997, 9.774], [8.58, 6.251, 12.122], [2.43, 1.911, 6.049], [2.356, 0.511, 11.455], [4.458, 3.238, 10.54], [3.158, 0.77, 10.092], [4.439, 0.126, 7.893], [1.816, 3.313, 11.822], [9.932, 1.533, 7.549], [9.202, 3.424, 11.512], [8.141, 0.626, 11.421], [3.288, 10.15, 12.414], [4.771, 2.489, 9.071], [0.038, 9.506, 11.687], [5.032, 4.75, 10.612], [3.667, 1.329, 8.695], [3.072, 6.488, 9.945], [2.744, 3.464, 5.621], [8.448, 7.494, 6.847], [0.748, 9.258, 13.108], [5.207, 0.547, 14.475], [3.612, 7.319, 6.578], [4.626, 4.899, 14.002], [7.721, 10.218, 6.109], [0.664, 5.128, 5.929], [2.115, 6.365, 8.626], [6.062, 6.389, 8.316], [8.583, 2.063, 12.16], [2.249, 4.91, 6.17], [8.604, 1.15, 8.402], [9.87, 1.815, 5.945], [2.81, 3.486, 10.576], [0.076, 8.329, 10.571], [8.725, 6.523, 10.48], [9.361, 3.34, 5.608], [0.924, 1.578, 5.48], [7.606, 2.42, 8.218], [9.434, 7.773, 8.125], [8.337, 8.736, 5.807], [9.898, 7.23, 9.588], [4.711, 6.505, 7.456], [4.966, 2.496, 11.863], [7.852, 10.403, 7.722], [6.644, 0.252, 11.583], [9.651, 4.77, 6.351], [9.295, 4.494, 7.924], [0.639, 6.247, 9.263], [6.132, 10.405, 5.764], [3.072, 6.178, 5.521], [8.701, 4.638, 12.435], [4.128, 8.732, 5.991], [7.008, 7.414, 7.541], [8.808, 6.131, 6.017], [6.715, 4.896, 8.306], [2.352, 7.602, 7.587], [3.409, 2.714, 14.85], [8.712, 0.802, 5.366], [0.884, 0.142, 10.923], [2.51, 1.845, 7.676], [8.826, 0.806, 9.946], [7.112, 6.538, 12.76], [0.294, 3.496, 11.327], [8.065, 1.61, 23.224], [2.562, 7.137, 16.189], [7.704, 10.278, 19.136], [6.476, 8.566, 14.709], [6.596, 2.535, 15.898], [8.034, 3.361, 21.27], [6.856, 5.019, 18.636], [8.968, 0.031, 17.664], [0.38, 8.596, 23.298], [4.016, 8.686, 19.705], [3.935, 5.092, 19.638], [0.822, 7.702, 15.56], [4.189, 5.098, 21.754], [8.068, 8.602, 23.234], [8.032, 10.349, 21.278], [1.762, 6.192, 17.982], [5.309, 3.352, 21.458], [2.819, 1.603, 23.236], [8.037, 6.86, 21.268], [3.85, 1.581, 19.598], [0.064, 6.855, 21.468], [4.716, 1.945, 16.201], [9.038, 2.993, 17.542], [8.297, 7.254, 17.188], [2.82, 8.593, 23.224], [6.778, 6.851, 22.85], [4.322, 3.489, 17.428], [9.445, 5.106, 21.755], [2.384, 5.17, 15.434], [0.139, 1.26, 16.074], [6.773, 3.356, 22.85], [2.785, 6.832, 21.276], [3.249, 6.916, 19.085], [0.058, 1.499, 18.105], [9.445, 8.601, 21.767], [2.779, 10.355, 21.279], [2.78, 3.343, 21.27], [2.818, 5.089, 23.23], [9.445, 1.604, 21.762], [0.378, 1.604, 23.292], [0.375, 5.104, 23.288], [6.776, 10.353, 22.858], [8.632, 1.927, 15.798], [1.359, 3.061, 18.243], [0.057, 3.354, 21.472], [1.529, 10.35, 22.868], [5.629, 8.599, 23.282], [0.058, 10.351, 21.484], [7.864, 3.274, 19.17], [5.425, 6.848, 13.903], [5.624, 5.102, 23.279], [1.183, 0.051, 18.82], [8.065, 5.11, 23.221], [8.049, 6.722, 19.186], [3.105, 10.28, 18.835], [3.506, 0.625, 17.022], [6.679, 8.44, 18.838], [1.528, 6.846, 22.861], [6.349, 7.891, 16.879], [9.146, 8.506, 19.664], [4.188, 1.603, 21.76], [4.351, 6.905, 12.112], [5.626, 1.609, 23.283], [6.802, 1.591, 18.979], [9.304, 1.66, 19.713], [4.196, 8.597, 21.757], [3.112, 3.33, 19.06], [5.304, 10.353, 21.474], [6.202, 6.176, 15.678], [1.529, 3.35, 22.859], [5.31, 6.848, 21.459], [2.588, 8.58, 17.655], [7.895, 0.268, 14.737], [6.743, 3.614, 13.561], [5.018, 0.616, 12.432], [5.521, 5.033, 17.199], [9.803, 6.928, 12.874], [9.242, 5.141, 19.597], [2.097, 0.323, 14.69], [6.203, 9.986, 16.708], [9.073, 3.421, 14.798], [9.222, 8.557, 14.443], [0.082, 8.592, 17.791], [2.187, 4.354, 13.023], [0.091, 4.715, 16.627], [1.871, 7.128, 12.801], [4.598, 6.832, 17.529], [3.72, 7.695, 14.668]]}, "run_times": ["melt and quench of 2 cells with the learned potential PET-MAD, 64 runs (160 atoms): 2,063 to 6,401 s each on 4 vCPUs (AMD EPYC, Intel Xeon).", "r²SCAN relaxation, 127 runs (160 atoms): 87 to 799 s each on 16 vCPUs (AMD EPYC, Intel Xeon).", "HSE06 single point, 4 runs (160 atoms): 402 to 529 s each on 16 vCPUs (AMD EPYC)."]}